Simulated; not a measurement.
{"formula": "La3Ru8B6", "space_group": "Fmmm", "property": "shifts of the vibrations at Γ with pressure", "method": {"name": "harmonic modes at Γ, from force constants by perturbation theory in r²SCAN, in cells with 2% less and more volume, with the shape and atoms relaxed", "program": "The DFT code, with our own scripts for the modes and their slopes", "known_error": "In our only test on a metal, Sb, the slope was nearly twice the measured one, while in 14 insulators without moments, half of 62 measured slopes, all under 10 cm⁻¹ per GPa, were met within 0.4."}, "notes": ["A Grüneisen parameter is −d ln ν/d ln V, and a slope is that times the frequency over the bulk modulus, both at zero pressure and 0 K.", "A line whose frequency is imaginary or zero is given no shift.", "Under 50 cm⁻¹ neither a Grüneisen parameter nor a slope counts as a value, since a small error in the forces can change them much.", "In our tests, two codes' Grüneisen parameters differed by up to 0.15 for lines above 170 cm⁻¹, and mostly by up to 0.4 for those from 90 to 150, and none under 90 was compared. For a line near 90 cm⁻¹ that pressure softens fast, they were −5.9 and −4.4.", "In our tests on 20 non-magnetic metals in r²SCAN, 1.5 times the k-points along each axis changed the highest line's Grüneisen parameter by 3% or less in 18, and by 10 and 14% in the other two.", "A negative frequency is an imaginary one.", "The k-points can move a metal's low modes far: in our tests a denser mesh raised one by half in one metal, and made a large imaginary one real in another.", "Wavevectors q are in the reciprocal axes of the conventional cell."], "caution": "Some of these results are doubtful; see the notes after them.", "structure": {"cell": {"a": 5.56, "b": 9.779, "c": 17.546}, "sites": [["La", "4a", 0, 0, 0], ["La", "8i", 0, 0, 0.181], ["Ru", "8f", 0.25, 0.25, 0.25], ["Ru", "8i", 0, 0, 0.4135], ["Ru", "16j", 0.25, 0.25, 0.0859], ["B", "8h", 0, 0.3302, 0], ["B", "16m", 0, 0.1647, 0.329]], "relaxed_in": "r²SCAN", "starting_structure": "a calculated one from the Materials Project"}, "values": {"highest_mode_slope_cm-1_per_GPa": 5.2, "highest_mode_gruneisen_parameter": 1.63, "least_gruneisen_parameter_of_modes_from_50_cm-1": -2.1, "modes": [{"frequency_cm-1": -38, "symmetry": "B2g", "allowed_in": "Raman", "gruneisen_parameter": null, "slope_cm-1_per_GPa": null, "kinetic_energy_and_motion": "Ru 59%, La 40%"}, {"frequency_cm-1": 6, "symmetry": "B3u", "allowed_in": "infrared", "gruneisen_parameter": null, "slope_cm-1_per_GPa": null, "kinetic_energy_and_motion": "Ru 60%, La 31%"}, {"frequency_cm-1": 60, "symmetry": "B2u", "allowed_in": "infrared", "gruneisen_parameter": 2.8, "slope_cm-1_per_GPa": 0.8, "kinetic_energy_and_motion": "La 71%, Ru 26%"}, {"frequency_cm-1": 65, "symmetry": "B3u", "allowed_in": "infrared", "gruneisen_parameter": 3.5, "slope_cm-1_per_GPa": 1.1, "kinetic_energy_and_motion": "La 91%"}, {"frequency_cm-1": 74, "symmetry": "B3g", "allowed_in": "Raman", "gruneisen_parameter": 2.5, "slope_cm-1_per_GPa": 1.0, "kinetic_energy_and_motion": "Ru 51%, La 49%"}, {"frequency_cm-1": 83, "symmetry": "B2g", "allowed_in": "Raman", "gruneisen_parameter": -2.1, "slope_cm-1_per_GPa": -0.9, "kinetic_energy_and_motion": "Ru 100%"}, {"frequency_cm-1": 87, "symmetry": "B1u", "allowed_in": "infrared", "gruneisen_parameter": 2.0, "slope_cm-1_per_GPa": 0.9, "kinetic_energy_and_motion": "La 67%, Ru 31%"}, {"frequency_cm-1": 98, "symmetry": "B3u", "allowed_in": "infrared", "gruneisen_parameter": -0.5, "slope_cm-1_per_GPa": -0.2, "kinetic_energy_and_motion": "Ru 94%"}, {"frequency_cm-1": 105, "symmetry": "B2u", "allowed_in": "infrared", "gruneisen_parameter": 2.2, "slope_cm-1_per_GPa": 1.2, "kinetic_energy_and_motion": "La 56%, Ru 37%"}, {"frequency_cm-1": 112, "symmetry": "B2g", "allowed_in": "Raman", "gruneisen_parameter": 1.4, "slope_cm-1_per_GPa": 0.8, "kinetic_energy_and_motion": "Ru 91%"}, {"frequency_cm-1": 112, "symmetry": "B3g", "allowed_in": "Raman", "gruneisen_parameter": 3.3, "slope_cm-1_per_GPa": 1.9, "kinetic_energy_and_motion": "Ru 68%, La 31%"}, {"frequency_cm-1": 120, "symmetry": "Ag", "allowed_in": "Raman", "gruneisen_parameter": 1.6, "slope_cm-1_per_GPa": 0.9, "kinetic_energy_and_motion": "La 66%, Ru 33%"}, {"frequency_cm-1": 129, "symmetry": "B2g", "allowed_in": "Raman", "gruneisen_parameter": 3.2, "slope_cm-1_per_GPa": 2.1, "kinetic_energy_and_motion": "Ru 50%, La 49%"}, {"frequency_cm-1": 134, "symmetry": "B1u", "allowed_in": "infrared", "gruneisen_parameter": 1.8, "slope_cm-1_per_GPa": 1.2, "kinetic_energy_and_motion": "Ru 55%, La 45%"}, {"frequency_cm-1": 135, "symmetry": "B2u", "allowed_in": "infrared", "gruneisen_parameter": 2.0, "slope_cm-1_per_GPa": 1.4, "kinetic_energy_and_motion": "Ru 71%, La 27%"}, {"frequency_cm-1": 136, "symmetry": "B3u", "allowed_in": "infrared", "gruneisen_parameter": 1.9, "slope_cm-1_per_GPa": 1.3, "kinetic_energy_and_motion": "Ru 68%, La 31%"}, {"frequency_cm-1": 137, "symmetry": "Ag", "allowed_in": "Raman", "gruneisen_parameter": 1.8, "slope_cm-1_per_GPa": 1.2, "kinetic_energy_and_motion": "Ru 66%, La 33%"}, {"frequency_cm-1": 137, "symmetry": "B1u", "allowed_in": "infrared", "gruneisen_parameter": 1.6, "slope_cm-1_per_GPa": 1.1, "kinetic_energy_and_motion": "La 55%, Ru 45%"}, {"frequency_cm-1": 146, "symmetry": "B3g", "allowed_in": "Raman", "gruneisen_parameter": 3.4, "slope_cm-1_per_GPa": 2.5, "kinetic_energy_and_motion": "Ru 79%, La 20%"}, {"frequency_cm-1": 148, "symmetry": "B1g", "allowed_in": "Raman", "gruneisen_parameter": 1.2, "slope_cm-1_per_GPa": 0.9, "kinetic_energy_and_motion": "Ru 97%"}, {"frequency_cm-1": 151, "symmetry": "B3u", "allowed_in": "infrared", "gruneisen_parameter": 2.7, "slope_cm-1_per_GPa": 2.0, "kinetic_energy_and_motion": "Ru 88%"}, {"frequency_cm-1": 164, "symmetry": "B2g", "allowed_in": "Raman", "gruneisen_parameter": 1.2, "slope_cm-1_per_GPa": 1.0, "kinetic_energy_and_motion": "Ru 95%"}, {"frequency_cm-1": 165, "symmetry": "Au", "allowed_in": "neither Raman nor infrared", "gruneisen_parameter": 1.7, "slope_cm-1_per_GPa": 1.4, "kinetic_energy_and_motion": "Ru 100%"}, {"frequency_cm-1": 183, "symmetry": "B2u", "allowed_in": "infrared", "gruneisen_parameter": 1.85, "slope_cm-1_per_GPa": 1.7, "kinetic_energy_and_motion": "Ru 84%"}, {"frequency_cm-1": 190, "symmetry": "B1g", "allowed_in": "Raman", "gruneisen_parameter": 1.13, "slope_cm-1_per_GPa": 1.1, "kinetic_energy_and_motion": "Ru 93%"}, {"frequency_cm-1": 191, "symmetry": "Ag", "allowed_in": "Raman", "gruneisen_parameter": 1.81, "slope_cm-1_per_GPa": 1.8, "kinetic_energy_and_motion": "Ru 95%"}, {"frequency_cm-1": 206, "symmetry": "B1u", "allowed_in": "infrared", "gruneisen_parameter": 1.62, "slope_cm-1_per_GPa": 1.7, "kinetic_energy_and_motion": "Ru 93%"}, {"frequency_cm-1": 225, "symmetry": "B3g", "allowed_in": "Raman", "gruneisen_parameter": 1.34, "slope_cm-1_per_GPa": 1.5, "kinetic_energy_and_motion": "Ru 86%"}, {"frequency_cm-1": 274, "symmetry": "B3g", "allowed_in": "Raman", "gruneisen_parameter": 1.67, "slope_cm-1_per_GPa": 2.3, "kinetic_energy_and_motion": "Ru 88%"}, {"frequency_cm-1": 274, "symmetry": "B2u", "allowed_in": "infrared", "gruneisen_parameter": 2.07, "slope_cm-1_per_GPa": 2.9, "kinetic_energy_and_motion": "Ru 91%"}, {"frequency_cm-1": 336, "symmetry": "B2u", "allowed_in": "infrared", "gruneisen_parameter": 3.06, "slope_cm-1_per_GPa": 5.2, "kinetic_energy_and_motion": "B 79%, Ru 21%; stretches Ru–B"}, {"frequency_cm-1": 360, "symmetry": "Ag", "allowed_in": "Raman", "gruneisen_parameter": 2.79, "slope_cm-1_per_GPa": 5.1, "kinetic_energy_and_motion": "B 96%; stretches Ru–B"}, {"frequency_cm-1": 378, "symmetry": "B3g", "allowed_in": "Raman", "gruneisen_parameter": 2.06, "slope_cm-1_per_GPa": 4.0, "kinetic_energy_and_motion": "B 88%; stretches Ru–B"}, {"frequency_cm-1": 383, "symmetry": "B3u", "allowed_in": "infrared", "gruneisen_parameter": 2.4, "slope_cm-1_per_GPa": 4.7, "kinetic_energy_and_motion": "B 87%; stretches Ru–B"}, {"frequency_cm-1": 394, "symmetry": "B1u", "allowed_in": "infrared", "gruneisen_parameter": 2.05, "slope_cm-1_per_GPa": 4.1, "kinetic_energy_and_motion": "B 95%; stretches Ru–B"}, {"frequency_cm-1": 417, "symmetry": "B1g", "allowed_in": "Raman", "gruneisen_parameter": 1.92, "slope_cm-1_per_GPa": 4.0, "kinetic_energy_and_motion": "B 92%; stretches Ru–B"}, {"frequency_cm-1": 425, "symmetry": "Ag", "allowed_in": "Raman", "gruneisen_parameter": 1.27, "slope_cm-1_per_GPa": 2.7, "kinetic_energy_and_motion": "B 99%; stretches Ru–B"}, {"frequency_cm-1": 447, "symmetry": "B2u", "allowed_in": "infrared", "gruneisen_parameter": 1.26, "slope_cm-1_per_GPa": 2.9, "kinetic_energy_and_motion": "B 96%; stretches Ru–B"}, {"frequency_cm-1": 463, "symmetry": "B2g", "allowed_in": "Raman", "gruneisen_parameter": 1.38, "slope_cm-1_per_GPa": 3.2, "kinetic_energy_and_motion": "B 95%; stretches Ru–B"}, {"frequency_cm-1": 477, "symmetry": "B3u", "allowed_in": "infrared", "gruneisen_parameter": 1.47, "slope_cm-1_per_GPa": 3.5, "kinetic_energy_and_motion": "B 95%; stretches Ru–B"}, {"frequency_cm-1": 504, "symmetry": "B1u", "allowed_in": "infrared", "gruneisen_parameter": 2.46, "slope_cm-1_per_GPa": 6.3, "kinetic_energy_and_motion": "B 93%; stretches Ru–B"}, {"frequency_cm-1": 505, "symmetry": "Au", "allowed_in": "neither Raman nor infrared", "gruneisen_parameter": 1.05, "slope_cm-1_per_GPa": 2.7, "kinetic_energy_and_motion": "B 100%; stretches Ru–B"}, {"frequency_cm-1": 510, "symmetry": "B3g", "allowed_in": "Raman", "gruneisen_parameter": 2.37, "slope_cm-1_per_GPa": 6.1, "kinetic_energy_and_motion": "B 87%; stretches Ru–B"}, {"frequency_cm-1": 510, "symmetry": "B1g", "allowed_in": "Raman", "gruneisen_parameter": 1.11, "slope_cm-1_per_GPa": 2.9, "kinetic_energy_and_motion": "B 98%; stretches Ru–B"}, {"frequency_cm-1": 580, "symmetry": "B3g", "allowed_in": "Raman", "gruneisen_parameter": 1.91, "slope_cm-1_per_GPa": 5.6, "kinetic_energy_and_motion": "B 97%; stretches Ru–B"}, {"frequency_cm-1": 583, "symmetry": "B2u", "allowed_in": "infrared", "gruneisen_parameter": 1.97, "slope_cm-1_per_GPa": 5.8, "kinetic_energy_and_motion": "B 96%; stretches Ru–B"}, {"frequency_cm-1": 630, "symmetry": "Ag", "allowed_in": "Raman", "gruneisen_parameter": 1.56, "slope_cm-1_per_GPa": 5.0, "kinetic_energy_and_motion": "B 99%; stretches Ru–B"}, {"frequency_cm-1": 636, "symmetry": "B1u", "allowed_in": "infrared", "gruneisen_parameter": 1.63, "slope_cm-1_per_GPa": 5.2, "kinetic_energy_and_motion": "B 98%; stretches Ru–B"}], "bulk_modulus_GPa": 197, "percent_change_of_axes_for_1_percent_of_volume": {"a": 0.33, "b": 0.35, "c": 0.32}}, "ground_state": {"method": "r²SCAN", "program": "dft", "energy_above_hull_meV_per_atom": 42, "magnetic_order": "none"}, "notes_on_the_results": {"notes": ["In frozen waves, with the same functional and other k-points, the mode nearest to the one at 38i cm⁻¹ lies at 5, so that frequency is doubtful.", "The line at 6 cm⁻¹ would turn imaginary within the range of volume, so its slope holds only close to the relaxed crystal.", "If it's really a metal, free electrons largely hide the infrared lines.", "The lowest frequency is too near zero to tell whether the crystal would distort, since for such a vibration a real one under 54 cm⁻¹ can't be told from an imaginary one.", "Its harmonic spectrum, by frozen waves, has a mode of 37i cm⁻¹ at the zone-boundary point q = (0, 0, 1), so the crystal may distort at 0 K, and all of this is for the undistorted structure."]}, "run_times": {"this_property": ["r²SCAN relaxation in a fixed cell, 8 runs (17 atoms, 375 k-points): from 21 s (2 steps) to 65 s (3 steps) on 16 vCPUs, summing to 5.2 min.", "r²SCAN DFPT Γ-point phonons with their ground state, 3 runs (17 atoms, 375 k-points): 75 to 94 min each on 16 vCPUs (Intel Xeon), summing to 4.2 h.", "Together these used 69 vCPU-hours."]}}